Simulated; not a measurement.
{"formula": "Ti3Ni2Pt2As4", "space_group": "Pm", "property": "electric field gradients and quadrupole couplings", "method": {"name": "r²SCAN", "program": "our DFT code", "known_error": "In our tests on 74 crystals, 83 quadrupole couplings of various elements lay typically 10% from the measured ones, and within 25% four times in five, though small ones can be far off."}, "notes": ["The gradients are for atoms at rest. Vzz is the tensor's principal value of largest size. A coupling is the size of eQVzz/h, for the isotope's tabulated quadrupole moment Q (Stone, IAEA, INDC(NDS)-0833, 2021). A site's number counts its element's sites in the structure's order.", "Spin–orbit coupling is left out, which can move the gradients at and beside Pt. In our tests it moved some heavy elements' by next to nothing, and Bi's in Bi₂Se₃ by over half."], "caution": "Some of these results are doubtful; see the notes after them.", "structure": {"cell": {"a": 6.305, "b": 3.757, "c": 7.259, "beta": 90.24}, "sites": [["Ti", "1a", 0, 0, 0], ["Ti", "1a", 0.4861, 0, 0.1292], ["Ti", "1b", 0.5649, 0.5, 0.5004], ["Ni", "1a", 0.4036, 0, 0.7625], ["Ni", "1b", 0.6449, 0.5, 0.8685], ["Pt", "1a", 0.873, 0, 0.3877], ["Pt", "1b", 0.1928, 0.5, 0.2488], ["As", "1a", 0.2739, 0, 0.4649], ["As", "1a", 0.783, 0, 0.7121], ["As", "1b", 0.2666, 0.5, 0.9056], ["As", "1b", 0.7695, 0.5, 0.1697]], "relaxed_in": "r²SCAN", "starting_structure": "a calculated one from the Open Quantum Materials Database"}, "values": {"sites": {"Ti1": {"Vzz_1e21_V_per_m2": -2.88, "asymmetry": 0.08, "isotope": "49Ti", "quadrupole_coupling_size_MHz": 17.2, "highest_NQR_line_MHz": 3.69}, "Ti2": {"Vzz_1e21_V_per_m2": -0.88, "asymmetry": 0.12, "isotope": "49Ti", "quadrupole_coupling_size_MHz": 5.25, "highest_NQR_line_MHz": 1.12}, "Ti3": {"Vzz_1e21_V_per_m2": 2.3, "asymmetry": 0.86, "isotope": "49Ti", "quadrupole_coupling_size_MHz": 13.7, "highest_NQR_line_MHz": 2.71}, "Ni1": {"Vzz_1e21_V_per_m2": -1.92, "asymmetry": 0.65, "isotope": "61Ni", "quadrupole_coupling_size_MHz": 7.53, "highest_NQR_line_MHz": 4.02}, "Ni2": {"Vzz_1e21_V_per_m2": 2.68, "asymmetry": 0.16, "isotope": "61Ni", "quadrupole_coupling_size_MHz": 10.5, "highest_NQR_line_MHz": 5.27}, "Pt1": {"Vzz_1e21_V_per_m2": null}, "Pt2": {"Vzz_1e21_V_per_m2": null}, "As1": {"Vzz_1e21_V_per_m2": 2.51, "asymmetry": 0.62, "Vzz_axis": "at 84° to its shortest bond (to Ni)", "isotope": "75As", "quadrupole_coupling_size_MHz": 18.9, "highest_NQR_line_MHz": 10.0}, "As2": {"Vzz_1e21_V_per_m2": -9.92, "asymmetry": 0.91, "Vzz_axis": "towards a neighbouring Ti", "isotope": "75As", "quadrupole_coupling_size_MHz": 74.6, "highest_NQR_line_MHz": 42.2}, "As3": {"Vzz_1e21_V_per_m2": 14.1, "asymmetry": 0.16, "Vzz_axis": "along c (towards a neighbouring Pt)", "isotope": "75As", "quadrupole_coupling_size_MHz": 106, "highest_NQR_line_MHz": 53.2}, "As4": {"Vzz_1e21_V_per_m2": 6.5, "asymmetry": 0.51, "Vzz_axis": "at 24° to its shortest bond (to Ni)", "isotope": "75As", "quadrupole_coupling_size_MHz": 48.9, "highest_NQR_line_MHz": 25.5}}}, "ground_state": {"method": "r²SCAN", "program": "our DFT code", "energy_above_hull_meV_per_atom": 67, "magnetic_order": "none"}, "notes_on_the_results": {"notes": ["In 10²¹ V/m², Vzz comes out as −11.5 (asymmetry 0.58) at Pt1 and +7.15 (asymmetry 0.05) at Pt2. That isn't given as a value, since it's what is left of large parts that cancel, on which our codes have disagreed.", "By Löwdin's projections, As2's p orbital along the axis of Vzz holds 1.34 electrons, and the two across it 1.25 each on average; As3's p orbital along the axis of Vzz holds 1.19 electrons, and the two across it 1.34 each on average; As4's p orbital along the axis of Vzz holds 1.28 electrons, and the two across it 1.32 each on average. These counts move charge from anions to cations, so they compare only between sites with like neighbours, and to about 0.03 electron. In our tests an imbalance of under 0.2 electron followed the gradient poorly.", "The gradient at Ni1 and Ni2 is less sure than the known error says. In our repeats of gradients over 0.3 × 10²¹ V/m² that passed our other checks, our DFT code's and VASP's sizes differed by over a quarter at 17 of 48 sites of Ni and 12 of 44 of Ir, against 4% of all others.", "At Ti1, Ti2, Ti3, Ni1 and Ni2, a coarser mesh of k-points may change the gradient by up to a quarter, or by 0.04 × 10²¹ V/m² where it is small.", "Where the asymmetry is near 1, Vzz's sign and axis say little."]}, "run_times": {"this_property": ["Our DFT code, r²SCAN single point with electric field gradients, 2 runs (11 atoms): 29 s (512 k-points) and 39 s (1,080 k-points) on 16 vCPUs (AMD EPYC).", "Our DFT code, r²SCAN single point (11 atoms, 512 k-points): 38 s on 16 vCPUs (AMD EPYC).", "Together these used 28 vCPU-minutes."]}}